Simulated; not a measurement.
{"formula": "VCr2Pd8", "space_group": "C2/m", "property": "relaxed structure and formation energy", "method": {"name": "r²SCAN", "program": "dft", "known_error": "On magnetic metals in our tests, it missed measured formation enthalpies by 0.08 eV per atom and volumes by 2% on average. Its competing phases and elements may have used any of our builds. Put on one zero, their energies agreed within 0.13 meV per atom in nine of ten, but about one magnetic run in fifty ended in another state."}, "notes": ["A learned potential took the relaxation's first steps, and DFT finished it. No distortion of lower symmetry was looked for, except any that an order of spins or orbitals brings, so the crystal may be unstable against one.", "The hull is built from a list of measured and predicted phases of these elements, in the same method. Most of those were relaxed by a learned potential and then loosely by DFT, which in a few left the potential's cell as it was.", "In our tests the cohesive energies of 22 transition metals missed by 0.4 eV per atom on average, and a compound carries its elements' errors in proportion.", "The states at the Fermi level are averaged over about 0.1 eV.", "A label such as Pd1 counts that element's sites, in the structure's order.", "The formation energy is relative to bcc V, antiferromagnetic bcc Cr and fcc Pd (ferromagnetic in r²SCAN, unlike the real metal; the moments lower that metal by about 10 meV per Pd atom).", "Our list of phases has no other structure of this formula, so none was compared.", "r²SCAN puts the magnetic metals Cr, Fe and Co too low in energy beside many of their compounds, so one that has been made can seem unstable, most of all where that element is among its competing phases. In our tests, the formation energies of CoSb, Co₂P, Zr₂Co, HfCo₂, FeGe, FeSi and Cr₃Si lay about 0.1 to 0.2 eV per atom above measured ones, but those of Pt's alloys with Cr or Fe (CrPt₃, FePt, FePt₃ and Fe₃Pt) lay about as far below.", "A non-collinear magnetic order, of which none was calculated, may be lower.", "r²SCAN can give a metal moments that are too large, or that the real one lacks, and can choose the wrong order."], "caution": "Some of these results are doubtful; see the notes after them.", "values": {"formation_energy_eV_per_atom": -0.186, "energy_above_hull_meV_per_atom": 17, "cohesive_energy_eV_per_atom": 4.23, "band_gap_eV": 0.0, "states_at_fermi_level_per_eV_per_atom": 0.85, "unenhanced_sommerfeld_coefficient_mJ_per_K2_per_mol_of_atoms": 2.0, "density_g_per_cm3": 10.35, "volume_Å3_per_atom": 14.68, "magnetic_order": "antiferromagnetic", "kind_of_order_is_decided_in_this_method": true, "net_moment_μB_per_formula_unit": 0.0, "dimensions_of_bonding": 3, "is_polar": false, "nearest_neighbours_Å": {"Cr–Pd": 2.67, "V–Pd": 2.68, "Pd–Pd": 2.72}, "neighbours": {"V": "12 Pd (2 at 2.68, 2 at 2.72 and 8 at 2.76 Å) [cuboctahedron]", "Cr": "10 Pd at 2.67 to 2.77 Å and 2 Cr at 2.87 Å [cuboctahedron]", "Pd1": "3 Cr (2 at 2.71 and 1 at 2.72 Å), 1 V at 2.72 Å and 8 Pd at 2.73 to 2.87 Å [cuboctahedron]", "Pd2": "3 Cr (1 at 2.67 and 2 at 2.77 Å), 1 V at 2.68 Å and 8 Pd at 2.73 to 2.78 Å [cuboctahedron]", "Pd3": "7 Pd at 2.72 to 2.77 Å, 3 Cr (2 at 2.73 and 1 at 2.75 Å) and 2 V at 2.76 Å [cuboctahedron]", "Pd4": "1 Cr at 2.70 Å, 9 Pd at 2.72 to 2.84 Å and 2 V at 2.76 Å [cuboctahedron]"}, "shortest_distances_of_other_pairs_Å": {"V–Cr": 3.83, "V–V": 3.93}, "lowest_mixture_of_other_formulas": [{"formula": "Cr3Pd7", "space_group": "C2/m", "share_of_atoms": 0.455, "formation_energy_eV_per_atom": -0.159, "structure_is_from": "Alexandria"}, {"formula": "VPd3", "space_group": "I4/mmm", "share_of_atoms": 0.364, "formation_energy_eV_per_atom": -0.278, "structure_is_from": "the Materials Project"}, {"formula": "CrPd3", "space_group": "Pm-3m", "share_of_atoms": 0.182, "formation_energy_eV_per_atom": -0.161, "structure_is_from": "the Materials Project"}], "energy_above_that_mixture_meV_per_atom": 17}, "structure": {"cell": {"a": 13.867, "b": 3.93, "c": 6.178, "beta": 106.36}, "sites": [["V", "2a", 0, 0, 0], ["Cr", "4i", 0.2753, 0, 0.356], ["Pd", "4i", 0.095, 0, 0.4499], ["Pd", "4i", 0.1794, 0, 0.9148], ["Pd", "4i", 0.3619, 0, 0.8143], ["Pd", "4i", 0.4557, 0, 0.2698]], "relaxed_in": "r²SCAN", "before_relaxation": {"source": "a calculated one from the Alexandria database", "space_group": "C2/m", "cell": {"a": 13.924, "b": 3.961, "c": 6.205, "beta": 106.72}, "sites": [["V", "2a", 0, 0, 0], ["Cr", "4i", 0.2773, 0, 0.3547], ["Pd", "4i", 0.0973, 0, 0.4485], ["Pd", "4i", 0.1792, 0, 0.9149], ["Pd", "4i", 0.3609, 0, 0.8123], ["Pd", "4i", 0.4562, 0, 0.2686]]}}, "notes_on_the_results": {"notes": ["In its magnetic order, a distortion shifts atoms by up to 0.02 Å, which is averaged out in the structure that is given."]}, "run_times": {"relaxation_and_ground_state": ["The learned potential PET-OMat, first guess at the structure, which DFT may not use (11 atoms): 7 s on 4 vCPUs (Intel Xeon).", "r²SCAN single point (11 atoms, 72 k-points, spin-polarised): 40 s on 4 vCPUs (Intel Xeon).", "r²SCAN single point, 22 runs (spin-polarised): from 10 s (11 atoms, 200 k-points, light settings) to 2.3 min (22 atoms, 320 k-points) on 16 vCPUs, summing to 16 min.", "r²SCAN relaxation, 4 runs (spin-polarised, 5 steps): from 34 s to 52 s (both of those: 22 atoms, 120 k-points) on 16 vCPUs, summing to 3.1 min.", "r²SCAN single point with band energies, 2 runs (22 atoms, 320 k-points, bands at 185 k-points, spin-polarised): 4.1 to 5.1 min each on 16 vCPUs (Intel Xeon).", "Together these used 7.6 vCPU-hours."]}}